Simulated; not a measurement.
{"formula": "Ba2CuGaS4", "space_group": "P2_1/m", "property": "lattice thermal conductivity", "of": {"temperature_K": 600}, "method": {"name": "the phonons' Boltzmann equation with three-phonon, four-phonon and isotope scattering, and wave-like tunnelling between branches, on forces from r²SCAN", "program": "The DFT code, phono3py 4.13 and FourPhonon 1.3, with our own scripts for the force constants", "known_error": "In our tests near 300 K, some in PBEsol, crystals that were too anharmonic for this method or had imaginary modes came out at 0.3 to 4 times the measured value."}, "notes": ["The crystal is taken as perfectly ordered, and any mixing of its elements on one kind of site, as in a solid solution, would usually lower the conductivity, and greatly if their masses differ widely.", "An element's sites are numbered in the order in which the structure lists them.", "Wavevectors q are in the reciprocal axes of the conventional cell.", "The remaining notes are on the crystal's structure and ground state.", "r²SCAN puts Cu's and Ag's filled d levels too high, so such a compound's gap is typically 0.6 to 1.1 eV too narrow, and can close."], "caution": "Some of these results are doubtful; see the notes after them.", "structure": {"cell": {"a": 7.243, "b": 6.963, "c": 8.046, "beta": 106.23}, "sites": [["Ba", "2e", 0.2429, 0.25, 0.4377], ["Ba", "2e", 0.2555, 0.25, 0.9369], ["Cu", "2e", 0.737, 0.25, 0.3087], ["Ga", "2e", 0.7129, 0.25, 0.8024], ["S", "2e", 0.891, 0.25, 0.0917], ["S", "2e", 0.8915, 0.25, 0.6032], ["S", "4f", 0.4933, 0.003, 0.2513]], "relaxed_in": "r²SCAN", "starting_structure": "a guess, made by putting other elements into another crystal's structure, and relaxing or resizing it with learned potentials"}, "values": {"conductivity_W_per_m_K": null}, "ground_state": {"method": "r²SCAN", "program": "dft", "energy_above_hull_meV_per_atom": 7, "magnetic_order": "none"}, "notes_on_the_results": {"notes": ["The conductivity isn't settled, since in displacements as large as thermal motion's at 600 K the cubic forces are 32.3% of the harmonic ones, and we trust force constants of the lattice at rest only up to 30%. The fitted force constants give no imaginary phonon.", "Its phonons' widths are on average 16.8% of their frequencies, counting none as over 100%, where we trust this perturbation theory only up to 8%. Without four-phonon scattering, whose calculated rates are unsure once they are so high, the mean width would be 9.6%. The solution itself came to 0.48 W/(m K), as a mean over directions. That and the figures below may be far off, and count as no values. In our tests, crystals that were too anharmonic mostly came out at 0.4 to 0.9 times their measured conductivities, but CuI at 4 times. The force constants were fitted to the forces in 86 randomly displaced supercells, with Born charges found by perturbation theory with r²SCAN.", "By direction, the solution came to 0.46 W/(m K) along a, 0.41 along b and 0.58 along c, and its principal values are 0.41, 0.44 and 0.58. The lowest lies along b.", "The heat capacity is 1.67 MJ/(m³ K). In displacements as large as classical thermal motion's, the cubic forces are 32% of the harmonic ones. The strongest bonds set that figure, which says little of a loosely held atom. Over all the modes, most of which carry little heat, the phonons' widths are on average 16.8% of their frequencies, and would be 9.6% without four-phonon scattering. Four-phonon collisions make 37% of the scattering of those that carry the heat.", "Half of the heat is carried by phonons below 36 cm⁻¹, and nine tenths below 154, in a spectrum that reaches 382 and whose widest gap runs from 273 to 294. Half is carried by free paths of over 4.3 nm, in modes that hold 0.46% of the heat capacity. Half is carried by phonons that are faster than 2.2 km/s, and half by those that live longer than 1.8 ps. These medians follow whichever modes still carry the heat, so more scattering can raise them.", "By frequency, in steps of 25 cm⁻¹ from zero, the shares of the heat are 31, 31, 15, 8, 2, 2, 2, 2, 1 and 1%, with 5% above 250. By branch, counted from the lowest at each wavevector, the first 6 carry 13, 33, 6, 11, 4 and 5%, and the other 42 together 28%.", "These are the 8 modes with the largest shares of the heat on this mesh of 441 wavevectors, each with its number of equivalent wavevectors, its frequency, speed and lifetime, and their joint share: branch 4 at q = (1/7, 0, 0), ×2, 30 cm⁻¹, 4.3 km/s, 7.8 ps, 5.7%; branch 2 at q = (1/7, 0, −1/7), ×2, 20 cm⁻¹, 2.4 km/s, 22 ps, 4.9%; branch 2 at q = (0, 0, 1/7), ×2, 18 cm⁻¹, 3.1 km/s, 13 ps, 4.4%; branch 2 at q = (0, 1/9, 0), ×2, 12 cm⁻¹, 2.3 km/s, 28 ps, 4.2%; branch 2 at q = (1/7, 0, 0), ×2, 21 cm⁻¹, 3.0 km/s, 8.0 ps, 2.8%; branch 2 at q = (1/7, 1/9, 0), ×4, 24 cm⁻¹, 2.8 km/s, 5.6 ps, 2.5%; branch 2 at q = (1/7, 0, 1/7), ×2, 26 cm⁻¹, 2.5 km/s, 13 ps, 2.2%; branch 1 at q = (0, 1/9, 1/7), ×4, 21 cm⁻¹, 2.7 km/s, 4.4 ps, 1.9%. The modes nearest Γ also stand for the longer waves that the mesh misses, so their shares, and those of the lowest frequencies, depend on the mesh. The four-phonon rates are sampled at random, so the lifetime and share of a mode that is scattered mostly that way can be far off.", "It would be 59% higher without four-phonon scattering, the same with one isotope of each element, and the same by relaxation times, which treat every collision as resisting the flow. Tunnelling between modes gives 46% of it, or 0.22 W/(m K), which is left out of the shares of the heat above. Our own correction for the longest sound waves, which phono3py's mesh samples poorly, gives 9% of the conductivity. In grains of 100 nm, whose walls scatter every phonon, it is 0.45 W/(m K), or 94% as much. That includes 0.22 W/(m K) of tunnelling, which was calculated again with the walls' scattering added to the modes' widths. Of the heat in those grains, tunnelling aside, half is carried below 40 cm⁻¹ and nine tenths below 171, and the lowest three branches carry 48%. With tunnelling, the conductivity within such a grain is 0.42 W/(m K) along a, 0.39 along b and 0.55 along c. Tunnelling isn't calculated again for the mean values without four-phonon scattering and with one isotope of each element, but is held at 0.22 W/(m K).", "By the fitted force constants, the lowest optical mode at Γ is 19 cm⁻¹, moving the atoms mostly along b, with 54% of its kinetic energy on S (24% on S1 and 18% on S2) and 31% on Ba (17% on Ba2 and 15% on Ba1); and the lowest mode of the waves that double the cell, at q = (1/2, 0, 0), is 16 cm⁻¹, moving the atoms mostly along b, with 81% of its kinetic energy on Ba (45% on Ba2 and 36% on Ba1) and 15% on S (13% on S3). Under 40 cm⁻¹ the fit can be off by tens of cm⁻¹, and can hide a weak instability. A mode can be low because its atoms are heavy, so these shares needn't show which atom is held most loosely.", "At 600 K its phonons are strongly damped. Heat then also shifts their frequencies, which is left out, and can change the value by a third or more.", "A separate calculation of its harmonic spectrum, by frozen waves, found no imaginary mode at its own wavevectors."]}, "run_times": {"this_property": ["Drawing of randomly displaced supercells: 2 s on 4 vCPUs (AMD EPYC).", "r²SCAN single point, 88 runs: from 9 s (48 atoms, 6 k-points) to 40 s (80 atoms, 12 k-points) on 16 vCPUs (AMD EPYC), summing to 27 min.", "r²SCAN single point, 2 runs (48 atoms, 4 k-points): 21 to 23 s each on 4 vCPUs (AMD EPYC).", "r²SCAN DFPT permittivity and Born charges with their ground state (16 atoms, 40 k-points, further k-points of its own for the field's response): 74 s on 16 vCPUs (AMD EPYC).", "phono3py and FourPhonon, phonon Boltzmann transport with three-phonon scattering and randomly sampled four-phonon processes, after a fit of force constants to given forces (16 atoms, 441 three-phonon q-points): 5.8 min on 16 vCPUs (Intel Xeon).", "Together these used 9.1 vCPU-hours."]}}